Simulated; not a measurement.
{"material": "amorphous Si₈₁Zr₁₂B₇ oxynitride with 6% N", "family": "silicate glasses and oxynitrides", "design": {"base": "Si", "second": "Zr", "second_percent": 12, "third": "B", "third_percent": 7, "fourth": null, "fourth_percent": 0, "nitrogen": 6}, "nominal_atomic_percent": {"B": 2.41, "N": 3.94, "O": 61.67, "Si": 27.86, "Zr": 4.13}, "method": "One cell of this glass, which learned potentials quenched from the melt and DFT then relaxed. One cell's values scatter about the glass's. Springs kept the hot anions from pairing. So fast a quench leaves more disorder than a real glass has, and the composition may really crystallise or unmix. VASP then calculated the cells in r²SCAN+rVV10 at one k-point, without spin. A cell counts as relaxed if no force is over 0.15 eV/Å. A learned potential proposes how the ions follow a strain or a field, and directions in which it slides are pinned. That can leave one cell's modulus a fifth too high. The moduli are Voigt's averages, an upper bound. Neighbours are counted within 1.32 times the cation's usual distance to its three nearest anions, and their means are over the cations. The mean bond length averages each kind of bond's median. The formation energy is from the elements' crystals and molecules, whose runs had their own cutoff and k-meshes, with no correction. The electrons' responses are plain r²SCAN's. The spectrum is of independent electrons on a finer mesh, with the empty bands raised by HSE06's shift. Tauc's line is fitted where α is 30,000 to 200,000 per cm, and no gap is given where it ends well below the cells' lowest transitions. The index is at 633 nm, from ε∞ in a finite field, with that spectrum's dispersion.", "check_against_measurements": {"summary": "Against measurements on dense films and bulk glasses of oxides and oxynitrides, this method's mean error, and its root-mean-square error in a change, were: density 1% low and 5% (45 cases); Young's modulus 18% low and 21% (29 cases); index 1% high and 3% (34 cases); dielectric constant κ 3% low and 37% (76 cases); Tauc gap 13% low and 23% (31 cases, and 1 with no value). Over amorphous materials of all sorts, they were 1% high and 2% for 50 bond lengths, and 1% high and 13% for 53 coordination numbers. No formation energy or thermal conductivity was compared.", "properties": {"density": {"bar": "met", "least_change_taken_as_resolved": "12%"}, "Young's modulus": {"bar": "missed, with an error in a change of 21% (23% among films), against a bar of 11% and 64% for predicting no change", "least_change_taken_as_resolved": "26%"}, "refractive index": {"bar": "missed, with an error in a change of 4.1% among films, against a bar of 3.5% and 19% for predicting no change", "least_change_taken_as_resolved": "7%"}, "dielectric constant κ": {"bar": "missed, with an error in a change of 37% (45% among films), against a bar of 15% and 90% for predicting no change", "least_change_taken_as_resolved": "57%"}, "Tauc gap": {"bar": "missed, with an error in a change of 23%, against a bar of 9% and 39% for predicting no change", "least_change_taken_as_resolved": "26%"}, "mean bond length": {"bar": "missed, with an error in a change of 2.7% among films, against a bar of 2% and 22% for predicting no change", "least_change_taken_as_resolved": "4%"}, "mean coordination number": {"bar": "missed, with an error in a change of 13% (15% among films), against a bar of 10% and 69% for predicting no change", "least_change_taken_as_resolved": "17%"}}}, "atoms_in_the_cell": {"B": 3, "N": 3, "O": 62, "Si": 27, "Zr": 4}, "density_g_per_cm3": 2.501, "youngs_modulus_gpa": 69.905, "mean_coordination": 4.029, "mean_bond_length_angstrom": 1.669, "formation_energy_ev_per_atom": -2.907, "static_dielectric_constant": 4.916, "refractive_index": 1.541, "tauc_gap_ev": 5.595, "bulk_modulus_gpa": 39.244, "shear_modulus_gpa": 29.051, "electronic_dielectric_constant": 2.34, "hse06_gap_between_levels_at_gamma_ev": 6.104, "failures": [], "structure_from_the_learned_potential": {"cubic_cell_side_angstrom": 11.345, "positions_angstrom": {"B": [[0.913, 5.851, 1.554], [2.888, 5.741, 9.859], [4.281, 3.616, 6.9]], "N": [[1.64, 5.469, 9.196], [2.279, 9.261, 0.503], [3.331, 6.835, 10.647]], "O": [[1.541, 4.883, 0.811], [0.348, 4.017, 7.474], [5.153, 4.527, 7.503], [7.565, 10.381, 5.498], [0.641, 11.098, 10.73], [8.391, 5.654, 0.754], [9.788, 0.107, 4.461], [11.337, 7.495, 8.242], [4.289, 3.705, 0.94], [7.325, 1.639, 8.713], [4.721, 8.407, 6.214], [2.938, 3.689, 7.224], [9.714, 1.814, 10.019], [1.981, 8.248, 6.588], [4.889, 8.77, 11.243], [0.233, 1.485, 7.792], [8.374, 11.082, 0.097], [8.178, 2.235, 0.762], [4.358, 10.57, 1.937], [10.234, 3.781, 0.355], [3.955, 5.42, 2.947], [8.156, 8.791, 1.143], [3.178, 0.067, 9.563], [6.101, 1.252, 10.926], [6.419, 4.632, 2.294], [7.628, 8.742, 7.833], [10.7, 2.418, 5.52], [0.425, 10.022, 8.038], [1.627, 6.62, 2.424], [0.741, 7.452, 10.717], [9.319, 2.747, 7.655], [0.336, 1.773, 3.396], [3.936, 7.956, 2.164], [9.388, 9.057, 10.077], [5.333, 0.512, 4.197], [8.902, 9.079, 3.656], [4.744, 2.937, 3.373], [0.844, 0.152, 5.426], [6.671, 0.509, 2.007], [1.83, 2.765, 9.497], [10.654, 9.571, 0.937], [3.034, 7.373, 4.484], [5.281, 10.852, 7.834], [2.989, 1.358, 4.658], [6.383, 9.51, 3.115], [4.734, 1.904, 8.715], [3.791, 4.668, 9.743], [10.246, 5.794, 10.125], [1.846, 2.051, 1.201], [7.327, 7.051, 2.788], [9.21, 0.019, 8.159], [9.901, 9.31, 6.101], [6.212, 3.767, 9.798], [4.784, 2.733, 5.955], [5.888, 6.478, 0.626], [10.909, 6.044, 1.426], [2.321, 8.687, 9.086], [5.648, 6.451, 9.446], [1.12, 11.052, 2.035], [3.046, 10.063, 5.083], [2.877, 0.453, 7.139], [10.637, 1.346, 1.089]], "Si": [[7.322, 0.871, 0.599], [5.303, 4.895, 9.076], [5.667, 10.948, 2.865], [4.095, 0.443, 8.31], [7.056, 5.958, 1.619], [4.855, 4.19, 2.369], [4.506, 1.905, 4.559], [11.055, 1.073, 4.704], [9.694, 2.287, 0.211], [9.072, 10.057, 4.954], [3.142, 6.814, 2.987], [0.804, 10.178, 0.713], [5.022, 7.174, 10.824], [10.822, 2.703, 7.084], [6.098, 2.149, 9.575], [9.182, 9.635, 0.203], [3.878, 9.229, 1.164], [2.435, 0.14, 5.554], [7.705, 8.629, 2.688], [0.231, 6.47, 9.526], [2.206, 8.126, 10.605], [0.661, 1.253, 1.934], [1.198, 8.612, 7.916], [3.244, 8.514, 5.595], [9.914, 5.353, 0.339], [8.916, 1.522, 8.638], [1.735, 3.93, 8.321]], "Zr": [[2.55, 3.414, 0.06], [1.266, 0.358, 9.0], [6.286, 9.555, 6.747], [9.491, 9.437, 8.089]]}}, "structure_relaxed_by_dft": {"cubic_cell_side_angstrom": 11.328, "positions_angstrom": {"B": [[0.929, 5.857, 1.509], [2.881, 5.738, 9.834], [4.289, 3.582, 6.915]], "N": [[1.638, 5.469, 9.16], [2.284, 9.269, 0.487], [3.33, 6.823, 10.634]], "O": [[1.556, 4.881, 0.768], [0.335, 4.02, 7.443], [5.166, 4.48, 7.524], [7.554, 10.371, 5.484], [0.608, 11.097, 10.736], [8.38, 5.649, 0.732], [9.781, 0.088, 4.434], [11.318, 7.512, 8.213], [4.289, 3.673, 0.942], [7.331, 1.628, 8.811], [4.709, 8.389, 6.196], [2.938, 3.675, 7.211], [9.782, 1.75, 10.0], [1.966, 8.275, 6.552], [4.889, 8.775, 11.191], [0.202, 1.486, 7.749], [8.359, 11.054, 0.077], [8.151, 2.228, 0.691], [4.378, 10.583, 1.915], [10.216, 3.772, 0.305], [3.97, 5.436, 2.913], [8.121, 8.78, 1.147], [3.142, 0.05, 9.562], [6.032, 1.209, 10.965], [6.424, 4.603, 2.27], [7.614, 8.715, 7.824], [10.617, 2.411, 5.508], [0.428, 10.039, 8.054], [1.647, 6.643, 2.36], [0.753, 7.449, 10.685], [9.28, 2.759, 7.679], [0.361, 1.777, 3.418], [3.958, 7.968, 2.13], [9.382, 9.016, 10.069], [5.326, 0.509, 4.202], [8.886, 9.043, 3.659], [4.739, 2.956, 3.398], [0.838, 0.162, 5.439], [6.727, 0.483, 2.047], [1.804, 2.75, 9.46], [10.629, 9.544, 0.949], [3.022, 7.395, 4.439], [5.272, 10.831, 7.842], [2.982, 1.379, 4.653], [6.357, 9.472, 3.131], [4.719, 1.894, 8.74], [3.773, 4.648, 9.73], [10.226, 5.803, 10.079], [1.824, 2.046, 1.189], [7.32, 7.018, 2.794], [9.169, 0.009, 8.114], [9.893, 9.282, 6.098], [6.186, 3.748, 9.853], [4.793, 2.687, 5.985], [5.884, 6.482, 0.627], [10.9, 6.036, 1.387], [2.338, 8.66, 9.048], [5.638, 6.433, 9.431], [1.107, 11.029, 2.051], [3.062, 10.077, 5.071], [2.872, 0.468, 7.14], [10.591, 1.353, 1.143]], "Si": [[7.304, 0.848, 0.605], [5.301, 4.869, 9.092], [5.673, 10.927, 2.875], [4.078, 0.434, 8.32], [7.051, 5.94, 1.609], [4.856, 4.183, 2.366], [4.51, 1.906, 4.568], [11.03, 1.072, 4.707], [9.688, 2.269, 0.197], [9.064, 10.031, 4.947], [3.153, 6.829, 2.944], [0.796, 10.157, 0.723], [5.017, 7.168, 10.804], [10.771, 2.715, 7.067], [6.07, 2.13, 9.626], [9.162, 9.608, 0.208], [3.887, 9.245, 1.137], [2.431, 0.161, 5.555], [7.682, 8.599, 2.695], [0.235, 6.476, 9.489], [2.221, 8.126, 10.578], [0.655, 1.251, 1.95], [1.2, 8.633, 7.893], [3.234, 8.52, 5.563], [9.899, 5.345, 0.308], [8.914, 1.503, 8.644], [1.727, 3.93, 8.288]], "Zr": [[2.56, 3.396, 0.048], [1.235, 0.419, 9.021], [6.275, 9.536, 6.735], [9.484, 9.406, 8.085]]}}, "run_times": ["melt and quench on the learned potential PET-MAD-S 1.6 (with VASP's single points, to correct its pressure), 6 runs (96 to 99 atoms): 7,185 to 7,681 s each on 4 vCPUs (AMD EPYC).", "r²SCAN+rVV10 relaxation in VASP, 6 runs (96 to 99 atoms): 274 to 781 s each on 16 vCPUs (AMD EPYC).", "r²SCAN response to a field in VASP, 4 runs (96 to 99 atoms): 1,645 to 2,096 s each on 16 vCPUs (AMD EPYC).", "r²SCAN+rVV10 force constants in VASP, 4 runs (96 to 99 atoms): 411 to 1,701 s each on 16 vCPUs (AMD EPYC, Intel Xeon).", "r²SCAN+rVV10 elastic constants in VASP, 5 runs (96 to 99 atoms): 1,044 to 2,715 s each on 16 vCPUs (AMD EPYC).", "HSE06 levels in VASP, 4 runs (96 to 99 atoms): 157 to 325 s each on 16 vCPUs (AMD EPYC).", "r²SCAN optical spectrum in VASP, 4 runs (96 to 99 atoms): 441 to 871 s each on 16 vCPUs (AMD EPYC, Intel Xeon).", "r²SCAN response to a field in VASP (again, by damped steps, as the Born charges had missed their sum rule) (99 atoms): 2,972 s on 16 vCPUs (AMD EPYC).", "r²SCAN+rVV10 elastic constants in VASP, with no result: 1,237 s on 16 vCPUs (AMD EPYC)."]}